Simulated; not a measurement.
{"formula": "LaAuSb2", "space_group": "P4/nmm", "property": "the elastic constants, and the bulk, shear and Young's moduli", "method": {"name": "small strains, starting from the crystal as relaxed in PBE+D3", "program": "our DFT code", "run_in": "PBE+D3", "as_run": ["Our DFT code strained the relaxed crystal, in PBE+D3."], "in_general": "The cell is strained slightly along each independent direction, its atoms are relaxed, and the elastic constants are read from the stresses, in the ground state's own method and magnetic order. The moduli are Hill's means for a dense polycrystal at 0 K. They say how a perfect crystal gives at first, and nothing of when it yields or breaks. Our DFT code, VASP or ABINIT gives the forces and stresses, and our own scripts fit the constants to them. Outside our DFT code they also relax the atoms, and they correct VASP's stress for its cutoff."}, "notes": ["Our DFT code strained the relaxed crystal, in PBE+D3."], "structure": {"origin_choice": 2, "cell": {"a": 4.436, "c": 10.306}, "sites": [["La", "2c", 0.25, 0.25, 0.2529], ["Au", "2a", 0.75, 0.25, 0], ["Sb", "2b", 0.75, 0.25, 0.5], ["Sb", "2c", 0.25, 0.25, 0.8237]], "relaxed_in": "PBE+D3", "starting_structure": "a measured one from the Crystallography Open Database"}, "values": {"bulk_modulus_in_GPa": 74, "shear_modulus_in_GPa": 33, "Young's_modulus_in_GPa": 86}, "notes_on_the_results": {"notes": ["Elastic constants in GPa (atoms relaxed under strains of about 2%, x along a and y in the plane of a and b): C₁₁ = 121, C₁₂ = 54.0, C₁₃ = 58.0, C₃₃ = 90.2, C₄₄ = 35.3, C₆₆ = 47.1.", "A polycrystal, by Hill's mean: bulk modulus 74.1 GPa, shear modulus 33.1 GPa, Young's modulus 86.3 GPa, Poisson's ratio 0.31."]}, "run_times": {"this_calculation": ["Our DFT code, PBE+D3 relaxation in a fixed cell for the elastic constants, 4 runs (8 atoms, 1,575 k-points): from 39 s (4 steps) to 2.5 min (5 steps) on 16 vCPUs (AMD EPYC), summing to 5.2 min."]}}